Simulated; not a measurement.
{"formula": "CsCuSe4", "space_group": "P2_12_12_1", "property": "electric field gradients and quadrupole couplings", "method": {"name": "r²SCAN+rVV10", "program": "dft", "known_error": "In our tests on 74 crystals, 83 quadrupole couplings of various elements lay typically 10% from the measured ones, and within 25% four times in five, though small ones can be far off."}, "notes": ["The gradients are for atoms at rest. Vzz is the tensor's principal value of largest size. A coupling is the size of eQVzz/h, for the isotope's tabulated quadrupole moment Q (Stone, IAEA, INDC(NDS)-0833, 2021). A site's number counts its element's sites in the structure's order.", "The remaining notes are on the crystal's structure and ground state.", "r²SCAN+rVV10 puts Cu's and Ag's filled d levels too high, so such a compound's gap is typically 0.6 to 1.1 eV too narrow, and can close."], "values": {"sites": {"Cs": {"Vzz_1e21_V_per_m2": -4.44, "asymmetry": 0.59, "isotope": "133Cs", "quadrupole_coupling_size_MHz": 0.369, "highest_NQR_line_MHz": 0.076}, "Cu": {"Vzz_1e21_V_per_m2": -2.47, "asymmetry": 0.48, "Vzz_axis": "towards a neighbouring Se", "isotope": "63Cu", "quadrupole_coupling_size_MHz": 13.1, "highest_NQR_line_MHz": 6.81}, "Se1": {"Vzz_1e21_V_per_m2": -59.8, "asymmetry": 0.4}, "Se2": {"Vzz_1e21_V_per_m2": 52.5, "asymmetry": 0.2}, "Se3": {"Vzz_1e21_V_per_m2": 51.7, "asymmetry": 0.37}, "Se4": {"Vzz_1e21_V_per_m2": -47.7, "asymmetry": 0.48}}}, "structure": {"cell": {"a": 5.525, "b": 8.957, "c": 13.883}, "sites": [["Cs", "4a", 0.1735, 0.0575, 0.3298], ["Cu", "4a", 0.0332, 0.1366, 0.0614], ["Se", "4a", 0.0856, 0.5853, 0.9338], ["Se", "4a", 0.1387, 0.6984, 0.5946], ["Se", "4a", 0.165, 0.8841, 0.0911], ["Se", "4a", 0.1625, 0.3639, 0.8401]], "relaxed_in": "r²SCAN+rVV10", "starting_structure": "a calculated one from the Materials Project"}, "ground_state": {"method": "r²SCAN+rVV10", "program": "dft", "energy_above_hull_meV_per_atom": 0, "magnetic_order": "none"}, "notes_on_the_results": {"notes": ["By Löwdin's projections, Cu's d orbitals hold 9.75 electrons, and dxy + dx²−y² − (dxz + dyz)/2 − dz² is −0.02, with z along the axis of Vzz. These counts move charge from anions to cations, so they compare only between sites with like neighbours, and to about 0.03 electron. A positive imbalance makes Vzz more positive, but uneven p orbitals, which aren't counted, often outweigh it."]}, "run_times": {"this_property": ["r²SCAN+rVV10 single point with electric field gradients (24 atoms, 60 k-points): 45 s on 16 vCPUs (AMD EPYC).", "r²SCAN+rVV10 single point (24 atoms, 60 k-points): 57 s on 16 vCPUs (AMD EPYC).", "Together these used 27 vCPU-minutes."]}}